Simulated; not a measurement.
{"formula": "NaTeCl6", "space_group": "C2/m", "property": "band gap", "method": {"name": "HSE06, without phonons or spin–orbit coupling, but for the values that name the coupling", "program": "dft", "known_error": "We have no test on such magnets, and in our tests on 44 magnetic insulators of 3d metals HSE06 missed the measured gap by 0.7 eV on average."}, "notes": ["Whether the gap is direct is judged in the zone of the magnetic cell, which is twice as large as the crystal's primitive cell and folds its bands.", "That is with the moments along c, and is only an estimate, since a magnet's band edges may be other states in the two methods.", "The remaining notes are on the crystal's structure and ground state.", "r²SCAN+rVV10 can choose the wrong magnetic order, or give one to a crystal that really has none."], "caution": "The crystal's structure or ground state is in some doubt; see the notes after the results.", "structure": {"cell": {"a": 6.718, "b": 10.653, "c": 6.366, "beta": 107.65}, "sites": [["Na", "2a", 0, 0, 0], ["Te", "2d", 0, 0.5, 0.5], ["Cl", "4i", 0.2568, 0, 0.7176], ["Cl", "8j", 0.2087, 0.3362, 0.7413]], "relaxed_in": "r²SCAN+rVV10", "starting_structure": "a calculated one from the Alexandria database"}, "values": {"band_gap_eV": 0.9, "gap_type": "indirect", "least_direct_gap_eV": 0.97, "band_gap_with_spin_orbit_eV": 0.9, "sizes_of_the_largest_moments_within_atomic_spheres_μB": {"Cl": 0.12, "Te": 0.12}}, "ground_state": {"method": "r²SCAN+rVV10", "program": "dft", "energy_above_hull_meV_per_atom": 68, "band_gap_eV": 0.34, "band_gap_with_spin_orbit_eV": 0.34, "magnetic_order": "antiferromagnetic"}, "notes_on_the_results": {"notes": ["Spin–orbit coupling doesn't change the gap in r²SCAN+rVV10 on this structure, and so is taken not to change HSE06's.", "The coupling changes the ground state's gap by at most a third, and on average narrows its direct gaps by under a third of the least one, so the bands are taken not to be inverted by it.", "The remaining notes are on the crystal's structure and ground state.", "Each spin is spread over several atoms or lies between them. The spin density's absolute value adds up to 1.06 μB per formula unit, and the moments within atomic spheres, without their signs, to 0.76. The state that counts as parallel spins has a net moment of 1.00 μB per formula unit.", "By the formula's charges, its Te has a partly filled s shell, so in the real crystal those ions may split into two valences, and have no moments. In our tests the lowest forms of BaBiO₃, SrBiO₃ and BiO₂ had two Bi sites and no moments."]}, "run_times": {"this_property": ["HSE06 single point with band energies (16 atoms, 18 k-points, bands at 9 k-points, spin-polarised): 56 s on 16 vCPUs (Intel Xeon)."]}}